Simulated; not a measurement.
{"formula": "NaCaSiO3(OH)", "space_group": "P2_1", "property": "point defect", "of": {"defect": "Al on Si's site"}, "method": {"name": "r²SCAN supercell at one k-point, searched from several starting structures in PBEsol, relaxed in VASP, given its energies by single points in our DFT code, corrected for its size, and set against HSE06's band edges", "program": "VASP 6.6.1 for the supercells' structures, with our DFT code for their energies, our DFT code for the band edges and the permittivity, and pydefect 0.10.1 for the correction", "known_error": "Twenty-four acceptors' levels were 0.26 eV from measured ones on average, and mostly too deep, and localised holes were up to 0.8 eV too deep; formation energies were 0.5 eV off for Schottky and Frenkel pairs, nearly all in halides, and a like calculation of neutral oxygen vacancies was 0.8 eV off. All those tests but the oxygen vacancies' had VASP's energies for the supercells, and not our DFT code's. The cells weren't relaxed again in our DFT code, which would usually change the energies only slightly. A capture's relaxation and emission peak are more sensitive to that."}, "notes": ["Charges from +1 to −1 were calculated, in a supercell of 96 atoms whose images lie 9.8 Å apart. There, at one mean-value k-point, away from Γ, VASP relaxed twelve defect structures with PBEsol, and then, with r²SCAN, the best at each charge that the defect held. A relaxation stops, often at its first step in the second functional, once it is predicted to gain under 4 meV more in the first or 8 meV in the second, and that gain is counted. One that runs out of steps may have up to 50 meV left. The size correction (after Kumagai and Oba) uses a static permittivity of 6.8 to 12.1 by axis.", "The remaining notes are on the crystal's structure and ground state.", "The gap in r²SCAN is typically 20 to 30% too narrow, by our tests."], "caution": "Some of these results are doubtful; see the notes after them.", "structure": {"cell": {"a": 5.4, "b": 7.033, "c": 5.453, "beta": 116.46}, "sites": [["Na", "2a", 0.1376, 0, 0.2572], ["Ca", "2a", 0.504, 0.2516, -0.007], ["H", "2a", 0.4603, 0.268, 0.4639], ["Si", "2a", 0.1566, 0.5116, 0.3737], ["O", "2a", 0.1755, 0.0024, 0.802], ["O", "2a", 0.2651, 0.5047, 0.7032], ["O", "2a", 0.2885, 0.6928, 0.2884], ["O", "2a", 0.2888, 0.315, 0.2948]], "relaxed_in": "r²SCAN", "starting_structure": "a measured one from the Crystallography Open Database"}, "values": {"host_band_gap_eV": 6.29, "stable_charges": [0, -1], "further_charges_may_be_stable": true, "transition_levels": [{"charges": "0/-1", "above_valence_band_eV": 1.93, "below_conduction_band_eV": 4.37, "kind": "hole localised at the defect"}], "formation_energy_with_fermi_level_at_valence_band_top_eV": {"+1": null, "0": 1.41, "-1": 3.33}, "formation_energy_with_fermi_level_in_mid_gap_eV": 0.19, "growth_for_these_energies": {"favours_the_defect": "most", "chemical_potentials_from_elements_at_0_K_eV": {"Al": -6.92, "Si": -7.76}, "in_equilibrium_with": ["O₂ gas at 1000 K and 1 bar", "solid Ca(OH)₂ from the Materials Project", "solid Na₂SiO₃ from the Materials Project", "solid NaAlO₂ from the Materials Project", "solid Ca₂SiO₄ from the Materials Project"]}, "unpaired_electrons": {"0": 1, "-1": 0}, "capture_of_a_carrier": {"charge_before": 0, "captures": "electron", "zero_phonon_line_eV": 4.37, "relaxation_energy_eV": 1.46, "mean_phonon_energy_meV": 75, "huang_rhys_factor": 19.4, "classical_barrier_to_nonradiative_capture_eV": 1.45, "emission_peak_if_radiative_eV": 2.91, "emission_width_at_300_K_eV": 0.82}}, "ground_state": {"method": "r²SCAN", "program": "our DFT code", "energy_above_hull_meV_per_atom": 0, "magnetic_order": "none"}, "notes_on_the_results": {"notes": ["Aligned by the mean electrostatic potential, HSE06's valence-band top lies 0.78 eV below r²SCAN's, and its conduction-band bottom 0.26 eV above r²SCAN's, whose gap is 5.25 eV with the supercell's settings. Unless it is said below, a deep level stays put while those edges move, so its depth changes by that edge's shift.", "The formation energies and levels are from single points in our DFT code with r²SCAN, at the same k-point, on the structures that VASP relaxed: the perfect cell's and the defect's at charges of +1, 0 and −1, and also as the trapped hole distorts it. The elements' energies are our DFT code's too, as the chemical potentials are. The structures, the spins, the orbitals that decide which states count and the relaxation that follows a capture are VASP's. So are r²SCAN's own gap and band edges above, and the energy by which the perfect crystal traps a carrier, which therefore compares only roughly with the energies here.", "At the level (0/−1) the hole is localised on a single O (one with 1 Al, 2 Ca and 1 Na neighbours). Its energy is taken from the orbital that it empties, in the distorted cell with that orbital filled, since r²SCAN would spread it out, and moves with the valence-band top from r²SCAN to HSE06. It isn't known whether the defect can turn positive, since no starting structure put a second hole into the first one's distortion.", "At a charge of −1, it has 4 O at 1.72 to 1.80 Å, where Si had 4 O at 1.61 to 1.70 Å. At a charge of 0 the defect has the localised hole. 79% of its orbital is on one O, with 13% on another O nearby. The first O's bond to Al, of 1.72 Å, lengthens by 0.06 Å, its 2 bonds to Ca, of 2.27 Å, lengthen by 0.16 Å, and its bond to Na, of 2.52 Å, lengthens by 0.51 Å. The O moves 0.25 Å relative to those neighbours.", "At a charge of +1 it or the atoms near it can rearrange, but the best such structure that was found didn't come out stable: it has 4 O at 1.67 to 1.80 Å, where Si had 4 O at 1.61 to 1.70 Å, and lies 0.3 Å off the site, and one O atom has moved 1.0 Å off its site, and two O have formed a bond of 1.58 Å.", "At a charge of 0 the defect can capture an electron from the conduction-band bottom, which frees 4.37 eV. The atoms then move, by 3.0 amu^½ Å in mass-weighted distance, and give 1.46 eV to phonons, so the emission peaks at 2.91 eV. Of that relaxation, 0.50 eV is the correction for the cell's size, mostly for the ions' polarisation beyond it. The motion and its forces are only those within the cell. By the forces that set off that motion, the phonons' mean energy is 75 meV, and so the Huang–Rhys factor is 19. That makes the band 0.78 eV wide at half its height in the cold, and 0.82 eV at 300 K. The two states' parabolas cross 1.4 eV up, which is the classical barrier to capture without light. Any error in HSE06's gap passes into these energies. Stiff modes rule the phonons' mean energy, so the Huang–Rhys factor is a lower bound. In our tests in GaN, this method's emission peaks were 0.15 to 0.9 eV too low.", "By this method a hole also traps itself in the perfect crystal, by 1.17 eV, so no more than the rest of its depth binds it to the defect.", "H₂ and O₂ are taken as no richer than at 1000 K and 1 bar, and all else is at 0 K. With the Fermi level less than 2.96 eV below the conduction-band bottom its energy is below zero, so it would form until it had pushed the Fermi level back.", "Only the nearest neighbours are listed, so longer bonds may be left out. HSE06 often makes so wide a gap too narrow, by a few tenths of an eV or, in the widest, by over 2 eV, so levels may lie further from one edge or both than is given, and one just inside the true gap may be missed. The edges' error also passes into the formation energies of charged states, and of those with a shallow or localised carrier.", "With two or more holes, this defect may have a lower structure than the search found, since two O atoms can then bond, and not every pair was tried. So the values that this is likeliest to change aren't given, and the others are for the structures that were found."]}, "run_times": {"this_property": ["Our DFT code, r²SCAN single point (16 atoms, 48 k-points): 11 s on 4 vCPUs (Intel Xeon Platinum 8488C).", "Our DFT code, HSE06 single point with band energies (16 atoms, 32 k-points, bands at 1 k-point): 38 s on 16 vCPUs (AMD EPYC).", "Our DFT code, r²SCAN single point with band energies (16 atoms, 96 k-points, bands at 4 k-points): 22 s on 4 vCPUs (AMD EPYC).", "Our DFT code, r²SCAN DFPT Γ-point phonons, permittivity and Born charges with their ground state (16 atoms, 48 k-points, further k-points of its own for the field's response): 29 s on 16 vCPUs (AMD EPYC).", "pydefect, finite-size charge corrections, 19 runs: 2 to 5 s each on 4 vCPUs, summing to 56 s.", "Our DFT code, r²SCAN single point, 5 runs (96 atoms, 1 k-point): from 44 s (charged cell) to 90 s (spin-polarised) on 4 vCPUs (Intel Xeon), summing to 4.7 min.", "Our DFT code, r²SCAN single point with band energies (16 atoms, 96 k-points, bands at 16 k-points): 34 s on 4 vCPUs (Intel Xeon).", "Its runs, timed or not, include those on the perfect crystal, and any on an element, but not those behind its hull of competing phases."]}}